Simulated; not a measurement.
{"formula": "CaTaNbO6", "space_group": "P-31c", "property": "effective masses", "method": {"name": "r²SCAN without spin–orbit coupling or phonons, as the bare bands' conductivity masses, averaged over each edge's carriers at 300 K", "program": "The DFT code and BoltzTraP2 26.3.1"}, "notes": ["A carrier's mass is the harmonic mean over directions.", "The distance to the next band is the least at one k-point, among the states within 0.1 eV of the edge.", "Coordinates of k are in the reciprocal axes of the conventional cell.", "The remaining notes are on the crystal's structure and ground state.", "In a wide-gap oxide of Ti, V, Nb, Ta, Mo or W, the gap in r²SCAN is typically 0 to 15% below the measured edge of absorption, by our tests."], "caution": "Some of these results are doubtful; see the notes after them.", "structure": {"cell": {"a": 5.276, "c": 9.912}, "sites": [["Ca", "2b", 0, 0, 0], ["Ta", "2c", "1/3", "2/3", 0.25], ["Nb", "2d", "2/3", "1/3", 0.25], ["O", "12i", 0.0004, 0.3699, 0.1415]], "relaxed_in": "r²SCAN", "starting_structure": "a calculated one from the Alexandria database"}, "values": {"electron_mass_mₑ": 5.5, "electron_masses_by_direction_mₑ": {"in the ab plane": 4.7, "along c": 8.6}, "electron_density_of_states_mass_mₑ": 9.1, "effective_density_of_conduction_states_at_300_K_per_cm3": 6.9e+20, "conduction_bottom_at": "M", "distance_to_the_next_conduction_band_eV": 0.0, "hole_mass_mₑ": 3.6, "hole_masses_by_direction_mₑ": {"in the ab plane": 3.8, "along c": 3.2}, "hole_density_of_states_mass_mₑ": 9.5, "effective_density_of_valence_states_at_300_K_per_cm3": 7.4e+20, "valence_top_at": "near k = (0.39, 0, 0)", "distance_to_the_next_valence_band_eV": 0.0}, "ground_state": {"method": "r²SCAN", "program": "dft", "energy_above_hull_meV_per_atom": 47, "magnetic_order": "none"}, "notes_on_the_results": {"notes": ["The valence band comes within 0.02 eV of its top at M too."], "on_the_method": {"known_error": "We have no test on bands as narrow as its electrons' and holes', whose masses depend strongly on the functional, and whose real carriers often hop as small polarons."}}, "run_times": {"this_property": ["r²SCAN single point with band energies, 3 runs (18 atoms, 48 k-points): from 10 s (bands at 17 k-points) to 21 s (bands at 40 k-points) on 4 vCPUs (AMD EPYC), summing to 41 s.", "r²SCAN single point with band energies, 3 runs (18 atoms, 48 k-points): from 22 s (bands at 236 k-points) to 24 s (bands at 320 k-points) on 16 vCPUs (AMD EPYC), summing to 69 s.", "BoltzTraP2, band interpolation and Boltzmann transport (18 atoms, 16 bands, 261 irreducible k-points): 13 s on 4 vCPUs (AMD EPYC).", "Together these used 22 vCPU-minutes."]}}